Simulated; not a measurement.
{"formula": "La3YSn2", "space_group": "Ibam", "property": "plasma frequency and Fermi velocity", "method": {"name": "r²SCAN", "program": "The DFT code and BoltzTraP2 26.3.1", "known_error": "In our tests on 28 metals, its plasma frequencies missed the measured ones by 13% in the median and were mostly too high, most of all in the magnets Fe and FeSn, at 1.7 and 2.6 times the measured."}, "notes": ["BoltzTraP2 interpolated the bands from 584 irreducible k-points. The sums over the Fermi surface are at 300 K, without spin–orbit coupling. The plasma frequency is Drude's, unscreened. All electrons are taken to have one mean free path λ, which isn't calculated. Correlations that make electrons heavier are left out.", "These are the figures of the magnetic order that is given, and can change much with that order.", "The remaining notes are on the crystal's structure and ground state.", "r²SCAN can give a metal moments that are too large, or that the real one lacks, and can choose the wrong order."], "structure": {"cell": {"a": 6.727, "b": 17.713, "c": 6.753}, "sites": [["La", "4a", 0, 0, 0.25], ["La", "8j", 0.2499, 0.1801, 0], ["Y", "4b", 0.5, 0, 0.25], ["Sn", "8j", 0.2391, 0.3697, 0]], "relaxed_in": "r²SCAN", "starting_structure": "a calculated one from the Alexandria database"}, "values": {"plasma_frequency_eV": 2.12, "rms_fermi_velocity_1e5_m_per_s": 2.93, "resistivity_times_mean_free_path_1e-16_ohm_m2": 34.3, "lowest_plasma_frequency_eV": 1.77, "highest_plasma_frequency_eV": 2.45, "resistivity_times_mean_free_path_along_best_axis_1e-16_ohm_m2": 26.5, "resistivity_times_mean_free_path_along_worst_axis_1e-16_ohm_m2": 45.1, "spin_polarisation_of_current_percent": 50}, "ground_state": {"method": "r²SCAN", "program": "dft", "energy_above_hull_meV_per_atom": 26, "magnetic_order": "ferromagnetic"}, "notes_on_the_results": {"notes": ["The plasma frequency is 2.45 eV along a, 2.08 along c and 1.77 along b, with a root mean square of 2.12.", "The resistivity times λ is 26.5 × 10⁻¹⁶ Ω m² along a, 36.4 along c and 45.1 along b, with a harmonic mean of 34.3.", "The mean plasma frequency is 1.84 eV for the majority spin and 1.05 eV for the minority spin, which add in squares. In these sums the two spins have 0.48 and 0.19 states per eV and atom, with root-mean-square velocities of 3.01 and 2.72 × 10⁵ m/s. With one relaxation time, the current's spin polarisation is 50%, in favour of the majority spin."]}, "run_times": {"this_property": ["r²SCAN single point with band energies, 7 runs (12 atoms, 256 k-points, spin-polarised): from 43 s (bands at 40 k-points) to 2.6 min (bands at 320 k-points) on 16 vCPUs (AMD EPYC), summing to 12 min.", "BoltzTraP2, band interpolation and Boltzmann transport, 4 runs (12 atoms): from 4 s (16 bands, 40 irreducible k-points) to 6 s (16 bands, 584 irreducible k-points) on 4 vCPUs (AMD EPYC), summing to 18 s.", "Together these used 3.3 vCPU-hours."]}}